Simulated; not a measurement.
{"formula": "Pr11Ni4In9", "space_group": "Cmmm", "property": "surface energy and work function", "of": {"face": "(0 1 0)", "termination": "2 In, with 2 Pr at 1.45 Å beneath it as cut"}, "method": {"name": "r²SCAN on a slab", "program": "our DFT code", "known_error": "In our r²SCAN tests, work functions were 0.2 eV too low on average and up to 0.7 (37 faces of 16 crystals), and five elements' mean surface energies within 21% of measurement; compounds' are untested."}, "notes": ["The surface stress is rough: in our test on one face of a metal, it went from 0.8 to 1.9 N/m with the mesh and the thickness.", "The cut breaks 28.3 Pr–In (3.35 to 3.60 Å) and 3.5 Pr–Pr (3.60 Å) bonds per nm², for the two new faces together.", "The slab is bare and stoichiometric. A learned potential (PET-OMat) chose its cut and starting positions, from which r²SCAN relaxed it. A reconstruction may have been missed, and no other thickness was tried.", "The remaining notes are on the crystal's structure and ground state.", "Pr is calculated as trivalent, with its 4f electrons held in the core, so their moment and levels are left out. Its PAW file is pslibrary's, regenerated with an added f projector that was set by agreement with VASP."], "values": {"surface_energy_J_per_m2": 1.12, "work_function_eV": 3.92, "tensile_surface_stress_averaged_over_directions_N_per_m": 0.2, "outer_atoms_move_out_from_slab_middle_A": {"In": -0.06}}, "structure": {"cell": {"a": 14.902, "b": 22.326, "c": 3.799}, "sites": [["Pr", "2a", 0, 0, 0], ["Pr", "4g", 0.3134, 0, 0], ["Pr", "4i", 0, 0.1625, 0], ["Pr", "4i", 0, 0.3748, 0], ["Pr", "8p", 0.2473, 0.1694, 0], ["Ni", "8q", 0.1538, 0.3984, 0.5], ["In", "2c", 0.5, 0, 0.5], ["In", "8q", 0.1015, 0.2659, 0.5], ["In", "8q", 0.1515, 0.0692, 0.5]], "relaxed_in": "r²SCAN", "starting_structure": "a calculated one from the Materials Project", "slab": {"atoms": 24, "thickness_A": 11.2, "surface_cell": {"a": 3.8, "b": 14.9, "gamma": 90.0}}}, "ground_state": {"method": "r²SCAN", "program": "our DFT code", "energy_above_hull_meV_per_atom": 0, "magnetic_order_without_4f_moments": "none"}, "run_times": {"this_property": ["The learned potential PET-OMat, first guess at the structure, which DFT may not use (24 atoms): 8 s on 4 vCPUs (AMD EPYC).", "The learned potential PET-OMat, screening and relaxations of candidate slabs, 3 runs (at most 112 atoms): from 47 s (1 face) to 5.2 min (12 faces) on 16 vCPUs, summing to 7.1 min.", "Our DFT code, r²SCAN relaxation in a fixed cell, 5 runs (cell with vacuum): from 47 s (24 atoms, 30 k-points, 5 steps) to 3.9 min (48 atoms, 20 k-points, 5 steps) on 16 vCPUs (Intel Xeon), summing to 10 min.", "Our DFT code, r²SCAN single point, 9 runs: from 52 s (24 atoms, 60 k-points, cell with vacuum) to 2.5 min (48 atoms, 270 k-points) on 16 vCPUs (Intel Xeon), summing to 14 min.", "Together these used 8.4 vCPU-hours.", "These runs were for 5 cuts of its faces together."]}}